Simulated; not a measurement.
{"step": "C2* → 2 C*", "face": "CsCl-type RuSi(110)", "about": "Part of a network of reactions for the thermal atomic layer deposition of RuSi on itself. The slab was cut from the crystal at rev-vdW-DF2's lattice (a = 2.931 Å), and is 6.3 Å thick, with its lowest 50% of atoms held and Ru and Si outermost. In rev-vdW-DF2 it had the lowest surface energy of 8 endings of 5 low-index faces that aren't polar, each in its smallest cell, at chemical potentials midway between those of the film's equilibria with its two neighbouring solids. In rev-vdW-DF2's tests of this slab with Cl, CO and an adatom, a finer k-mesh than the energies' moved an energy of adsorption by up to 0.03 eV (1.5%), a wider cell (where the site was the same) by 0.02 eV (1.1%), and more held layers by 0.04 eV (2.2%), where the percentages are of those energies' mean size. The film is taken to be this form of the crystal, though it may grow in another, or be amorphous.", "method": "Plane-wave PAW DFT in our DFT code. rev-vdW-DF2 made the structures and vibrations, from starts that learned potentials proposed, and r²SCAN+rVV10, optB88-vdW and RPBE are single points on those structures. optB88-vdW is close kin to rev-vdW-DF2, so their agreement shows little, and RPBE has no dispersion, so it binds large fragments too weakly. A star marks what is adsorbed. Each fragment is alone in its cell on a clean face, where a film that grows is crowded and rough. Energies are electronic, with no zero-point energy unless they say so. The slab is Ru32Si32, with its lowest 32 atoms held, in a cell of 0.97 nm² by 20 Å, with a dipole correction. Its k-mesh is 2×2 shifted for structures and 3×3 for energies, which are extrapolated from a Gaussian smearing of 0.2 eV. Each energy had a search for lower electronic states. rev-vdW-DF2's also tested for a magnet, and the other methods have spin only where it found one. Wavenumbers are with the slab held still, so by the reduced mass the stretch of a bond to one of its atoms is too low, by up to about half where that atom is much the lighter. Reactants and products are each at their lowest found, and apart, from runs that aren't among those timed here. Atoms count as bonded within 1.22 times the sum of their covalent radii plus 0.1 Å, and hollows of different stacking aren't told apart.", "search": "The learned potential PET-MAD began 18 scans and 40 guesses with the bonds half made, and refined the lowest, which it also tried at 24 other places. Another learned potential climbed from 32 copies of the lowest tops. DFT tried 1 of the lowest paths, and a lower one may exist. Moves between sites and conformers are taken to be faster than the step. One calculator jumped between all these structures, which is the likely cause of any warning on its trajectory's energy.", "known_errors": ["Against 15 barriers of small molecules on Ru, Rh, Ir and NiAl, derived from measurements (three are those of functionals that match molecular beams, one of them RPBE), the mean absolute error was 0.41 eV (46% of the mean size) in rev-vdW-DF2, 0.50 (55%) in r²SCAN+rVV10, 0.35 (39%) in optB88-vdW and 0.16 (18%) in RPBE. On average rev-vdW-DF2 put the 7 from the gas 0.56 eV (77%) too low, the 5 splittings on the surface 0.29 eV (31%) too low and the 3 recombinations 0.28 eV (22%) too high. In rev-vdW-DF2, 29 differences between them of over 0.2 eV (0.87 on average) were 58% off, and 86% had the right sign. So rev-vdW-DF2 missed our pass mark (0.2 eV and 25%, with differences under 50% off and 85% right in sign). RPBE met it. Trends between faces are barely tested. No measured case had a halogen, a precursor or a large ligand, or was on Mo or a silicide.", "No measured case had B, Si, P, a bare cluster or a C–C scission, and the error in an energy of formation grows with each atom.", "A random 162 steps were searched again on PET-MAD alone, about three times as hard and from another seed. In rev-vdW-DF2 its top was over 0.1 eV lower (about 14% of a typical barrier) in 24, and that much higher in 11. Only 10 of the lower ones were converged saddles that lead to the products, and those were at most 0.5 eV lower.", "As a test of the program alone, VASP made r²SCAN+rVV10 single points on the same structures for 1099 steps of smaller fragments without spin. Its barriers differed from our DFT code's by a mean 0.004 eV (0.6% of their mean size), and by at most 0.03."], "outcome": "On the lowest proposed path DFT couldn't converge this step's saddle, so the barrier is only an estimate, which may be too high or too low. The top is no stationary point: DFT relaxed it with its reacting coordinates held where PET-MAD's path was highest, and with springs on any other bond within the adsorbate that was about to part. ", "reaction_energy_eV": {"rev-vdW-DF2": 0.04, "r²SCAN+rVV10": -0.17, "optB88-vdW": 0.14, "RPBE": 0.55, "range": "0.72 eV, 320% of their mean size (0.31 eV without RPBE)", "signs": "differ"}, "in_rev-vdW-DF2": {"apart": {"C2*": "C to 2 Ru and 1 Si (×2)", "C*": "C to 3 Ru and 2 Si"}, "at_the_top": {"bonds_to_the_slab_Å": {"C1–Si(s)": [1.88, 2.1], "C1–Ru(s)": [2.09, 2.1, 2.16], "C2–Si(s)": [1.83], "C2–Ru(s)": [2.02, 2.02]}, "bader_charge_e": -2.37, "bader_charges_e": {"C1": -1.34, "C2": -1.04}, "work_function_eV": {"clean": 5.14, "with_it": 5.06}, "d_band_centre_of_the_bonded_atoms_when_clean_eV": -1.4, "largest_move_of_a_slab_atom_Å": 1.16, "wavenumbers_cm-1": "106i 390 455 519 559 675"}}, "notes_on_the_results": {"doubts": ["The top moves an atom of the slab by 1.16 Å, so it doesn't simply lie on the face as that was cut."]}, "run_times": ["a search for a fragment's poses with the learned potential PET-MAD (66 atoms): 64 s on 16 vCPUs (AMD EPYC).", "a search for a step's saddles with the learned potential PET-MAD (66 atoms): 955 s on 16 vCPUs (AMD EPYC).", "rev-vdW-DF2 search for a saddle and its ends in our DFT code, with the learned potential PET-MAD choosing the steps, 2 runs (66 atoms): 243 to 1,169 s each on 16 vCPUs (AMD EPYC).", "rev-vdW-DF2 relaxation of a slab in our DFT code (64 atoms): 22 s on 16 vCPUs (AMD EPYC).", "rev-vdW-DF2 single point on a slab in our DFT code, with a search for lower electronic states, 3 runs (64 to 66 atoms): 17 to 189 s each on 16 vCPUs (AMD EPYC).", "r²SCAN+rVV10 single point on a slab in our DFT code, with a search for lower electronic states, 2 runs (64 to 66 atoms): 55 to 117 s each on 16 vCPUs (AMD EPYC, Intel Xeon).", "optB88-vdW single point on a slab in our DFT code, with a search for lower electronic states, 2 runs (64 to 66 atoms): 26 to 28 s each on 16 vCPUs (AMD EPYC).", "RPBE single point on a slab in our DFT code, with a search for lower electronic states, 2 runs (64 to 66 atoms): 20 to 24 s each on 16 vCPUs (AMD EPYC).", "searches for saddles and their ends with a learned potential, and not DFT (66 atoms): 17 s on one shared H100.", "rev-vdW-DF2 force constants of an adsorbate by finite differences in our DFT code (66 atoms): 77 s on 16 vCPUs (AMD EPYC)."]}